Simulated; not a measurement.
{"property": "adsorption energy beyond DFT", "adsorbate": "ZrCl4", "adsorbate_name": "zirconium tetrachloride", "adsorbate_formula": "Cl4Zr", "surface": "bare cubic TaN(100), distorted", "series": ["Adsorption of compounds of Zr on bare cubic TaN(100), distorted, changing the ligands", "Adsorption of the compounds MCl4 on bare cubic TaN(100), distorted, changing the central atom M", "Adsorption of ZrCl4 on the bare (100) faces of cubic nitrides and carbides, changing the compound"], "definition": "The energy of the slab with one adsorbate, less those of the relaxed clean slab and the free adsorbate, so that a negative one means binding. It has no zero-point, thermal or spin–orbit term.", "slab": "The slab was cut from the bulk crystal, with 3 atomic layers. The lowest is held at the bulk's places. The best arrangements from annealing with the learned potential PET-MAD-S were at most 0.01 eV lower in DFT. Its cell has 48 Ta and 48 N, and one adsorbate on one side, which is 0.65 per nm².", "structures": "A value beyond DFT is from single points on r²SCAN+rVV10's lattice and structures, and not at its own minimum. The structure with the adsorbate is the lowest found in which it stays whole, from poses that learned potentials proposed. Its Zr is bonded to 1 N and 2 Ta of the surface; 4 of its Cl are each bonded to 1 Ta of the surface.", "methods": {"RPA": "Exact exchange and the RPA's correlation on PBEsol's orbitals, with PAW, cutoffs of 570 eV for the orbitals and 200 eV for the response, and the DFT code's own corrections for that cutoff and for the mesh. It takes the whole slab, without spin, in a cell 20 Å high, with a shifted 2×2 mesh, and the free adsorbate in a box. The slab has Fermi–Dirac smearing of 0.1 eV.", "the functionals": "Plane-wave PAW DFT, with a dipole correction and Gaussian smearing of 0.2 eV, extrapolated to none. r²SCAN+rVV10 relaxed the slabs at a cutoff of 570 eV with a Γ-centred 3×3 mesh. rev-vdW-DF2 and vdW-DF2 each relaxed the lowest structure and its references again, with no search of its own (so a looser form may be lower in it) and with the slab scaled to its own lattice, at 510 eV (570 for vdW-DF2). The free adsorbate is in a box, at Γ with 0.01 eV of smearing. The DFT code's cutoffs are the middle of a smooth edge, and its single points have its search for lower electronic states. The slab's runs have no spin."}, "known_errors": {"beyond DFT": "This sort of face and adsorbate is unchecked against measurements. In tests of convergence alone, a finer mesh or a higher response cutoff moved the RPA by 0.01 eV (1%) on average.", "the functionals": "Against 5 measured energies of small molecules on RuO₂, IrO₂ and TiN, r²SCAN+rVV10 failed our check. It missed them by 0.47 eV on average (41% of their mean), mostly binding too strongly. The other methods' errors in the energies were 31% in rev-vdW-DF2, 17% in vdW-DF2 and 36% in RPBE. None of those adsorbates had Cl or Zr. Against the RPA on its own structures, on Cu, Ru, Mo and TiN, r²SCAN+rVV10 bound molecules more strongly by 0.42 eV on average (44%, in 38 cases), and atoms and radicals by 0.45 eV (12%, in 17). rev-vdW-DF2 did so by 21% and 13%. In 70 random cases, two searches that were at least as thorough as this one differed by over 0.05 eV in five (by up to 1.2 eV, or about 50%), and in a sixth only one of them found a minimum with the molecule whole. So a lower structure is missed in a few per cent or more. In 25 cases, 1.3 to 2 times the area moved the energy by 0.02 eV on average (1%), and 0.19 at most. On ten metallic faces two more held layers moved CO's and O's energies by 0.06 eV on average (2%), and by 0.13 at most. "}, "notes": ["Real cubic TaN has vacancies. This perfect, thin slab distorts, which lifts one top N in four and lowers the energy by about 0.17 eV for each top Ta. That pattern is this cell's, not a measured one, and an adsorbate can change it.", "The energies here count from a higher, metastable form."], "adsorption_energy_eV": {"RPA": -4.31, "r²SCAN+rVV10": -4.63, "rev-vdW-DF2": -4.08, "vdW-DF2": -3.02}, "agreement": "All the methods agree on the sign.", "structure": {"about": "In Å, from the slab's nearest atom, with z along the outward normal.", "cell_ang": [[12.409, 0.0, 0.0], [0.0, 12.409, 0.0], [0.0, 0.0, 26.0]], "adsorbate": ["Zr -0.32 0.00 2.14", "Cl -2.08 1.75 2.53", "Cl 1.51 1.76 2.47", "Cl 1.52 -1.76 2.47", "Cl -2.08 -1.75 2.53"], "nearest_atoms_of_the_slab": ["N 0.00 0.00 0.00", "Ta -1.74 1.45 0.07", "Ta -1.74 -1.44 0.07", "Ta 1.41 -1.70 -0.07", "Ta 1.40 1.70 -0.07", "N 2.94 -3.19 0.07", "N 2.94 3.19 0.07", "N -3.34 3.13 -0.01", "N -3.34 -3.13 -0.01", "N -0.25 3.14 0.14", "N -0.25 -3.14 0.14", "N 2.97 0.00 0.00", "N -3.42 0.00 -0.01"]}, "run_times": ["the RPA on PBEsol's orbitals, in the DFT code, 2 runs (96 to 101 atoms): 368 to 545 s each on one H200.", "the RPA on PBEsol's orbitals, for the free adsorbate, in the DFT code (5 atoms): 24 s on one H200."]}